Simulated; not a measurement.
{"property": "hyperfine couplings of a paramagnetic defect, as ESR and ENDOR would see them", "host": "tetragonal SrTiO₃", "formula": "SrTiO3", "defect": "Rh on a site of Ti", "symbol": "Rh_Ti", "charge": 0, "spin_S": "1/2", "method": "Every coupling is calculated by DFT, and not measured, in the plane-wave PAW program VASP 6.6.1 (a patched build), with the tensors as in Szász, Hornos, Marsman and Gali (Phys. Rev. B 88, 075202). Each is under its method's name: the screened hybrid HSE06; DD-PBE0, an unscreened hybrid with a share of 1/ε∞ = 0.177 of exact exchange (with ε∞ from r²SCAN in our DFT code); the meta-GGA r²SCAN; or the GGA PBEsol. With less exact exchange a trapped carrier tends to spread further. The cell has 130 sites, on r²SCAN's lattice from our DFT code, with the Γ point alone, a cutoff of 400 eV and the PAW files O, Rh_sv_GW, Sr_sv_GW and Ti_sv. The starting structure and the spin came from an earlier search over sites, shapes and spins, in r²SCAN and HSE06 in our DFT code. HSE06 relaxed it at that spin, aiming at forces under 0.05 eV/Å. Each method was then made self-consistent at that one structure and spin, from HSE06's orbitals. The contact term includes VASP's perturbative term for the core's polarisation at O, Rh and Ti, which VASP finds with a GGA's potential in every method. It leaves out the frozen core's polarisation at Sr. The calculation is scalar-relativistic, with no spin–orbit coupling, and so has no g shift and no orbital term. It has no vibrations either. Nuclear spins, moments and abundances are from EasySpin's table, after Stone (IAEA INDC(NDS)-0658 and 0650).", "lab_check": "For transition-metal guests' own nuclei, the method missed its check against 28 measured couplings: HSE06's median error in a coupling's size was 39%, with 8 within 30%. DD-PBE0's was 39%, r²SCAN's 51% and PBEsol's 48%. Even the 16 d³ and d⁵ ions of V to Fe, which have little orbital moment, were all too small in size in HSE06, by 30 to 57%. The 5 d⁷ and d⁸ ions of Co, Ni and Cu, whose orbital term is left out, were all too large, by 15 to 216%. For nuclei other than transition-metal guests' own, the method passed its check against 73 measured couplings of 45 centres: HSE06's median error in a coupling's size was 7%, with 65 within 30%. DD-PBE0's was 7%, r²SCAN's 10% and PBEsol's 19%. HSE06's median error in 16 measured quadrupole couplings' sizes was 8%, and 58 of 71 centres had the point group of their source's model. Signs weren't checked, and many of the measured values were read from abstracts or from others' tables. Another 8 measured centres have no finished calculation.", "known_error": "In tests in HSE06 on a few centres, the largest coupling of the atom with the most spin changed by up to 7% in a cell twice as large (5 centres, in SiC, AlN, Si₃N₄ and HfO₂), by up to 3% with a higher cutoff and finer grids (9 centres), and by under 1% when relaxed further (10). In the first two of those tests, weaker couplings changed by up to 11% and 6%. All of those were at the Γ point. For five more centres in smaller cells of InGaZnO₄, In₂O₃ and ZnO, three of them at a mean-value point, the higher cutoff and finer grids changed none by over 4%. In narrower gaps the spin reaches further, and the errors are larger: for Se⁺ in Si, in PBEsol, 512 sites on a mesh changed the nearest Si's coupling by about 20%, and a weaker one by over a factor of two. Each PAW file was tested on a few small radicals or free ions, against all-electron X2C in PySCF in the same functional, with the coupling's operator by our own code. Each isotope below has VASP's error in a for the worst test with s-like spin, and for the worst with pure p or d spin, whose a comes from polarisation alone, where there was such a test. Those errors are percentages of the all-electron HSE06 value, and a positive one lies on the side away from zero. With p or d spin, much of r²SCAN's and PBEsol's difference from HSE06 in a is this error in the core's treatment, so b and the atoms' spins compare the functionals more fairly. The field gradients weren't tested in that way. Quadrupole couplings of B, Zn, Ga, Ge and In may be somewhat off. Searching 47 defects again, with three times the random moves, found a state that was over 0.1 eV lower at 5 of their 154 stable charges (3%), all in oxides.", "definitions": "Couplings are for H = S·A·I, with the state's whole spin S, and include the sign of the isotope's magnetic moment. The isotropic part a is the contact term. The axial part b is half of the dipolar principal value of largest size, so an axial tensor has a + 2b along its axis and a − b across it. At g = 2, 28.0 MHz splits a line by 1 mT. Vzz is the electric field gradient's principal value of largest size, and η is |Vxx − Vyy|/|Vzz|. In the methods other than HSE06, b and Vzz are from the principal values whose axes lie nearest to HSE06's. An atom's spin is the net spin, in electrons, of all the space that is nearer to it than to any other atom, so a vacancy's is shared among its neighbours. The parts by angular momentum are those within its PAW sphere, which misses much of a diffuse orbital and can take in some of a neighbour's. Places are in Å from the defect's middle. They and the axes are in the Cartesian frame of the primitive cell below. A small v is a vacancy.", "notes": ["Spin lies in the d shell of Rh. Except in high-spin d⁵ and octahedral d³, the missing orbital term can change its couplings by up to a factor of three, or even their sign.", "A list of an atom's neighbours stops at twelve, so more can lie within its range of lengths.", "In the search for starts, HSE06's perfect cell of this host gained energy by distorting, so some of the distortion here may be the host's own."], "structure_in_HSE06": {"in_words": "One Rh lies on a 6-fold site of Ti, with 6 O at 1.93 to 2.01 Å.", "atoms_as_element_x_y_z_spin": ["Rh 0.00 0.00 0.00 0.66", "O 1.42 1.30 0.05 0.10", "O 1.29 -1.46 -0.02 0.09", "O -1.33 1.44 0.03 0.06", "O -1.47 -1.31 -0.03 0.06", "O 0.00 0.04 -2.00 -0.01", "O -0.02 -0.04 2.01 -0.01", "Sr -2.73 0.01 1.93 0.00", "Sr 0.02 2.76 1.92 0.00", "Sr 0.04 -2.76 1.92 0.00", "Sr -2.71 0.01 -1.99 0.00", "Sr 2.78 0.00 1.91 0.00", "Sr 0.04 -2.73 -1.98 0.00", "Sr 0.03 2.75 -1.98 0.00", "Sr 2.76 0.01 -1.97 0.00"]}, "spin_on_all_atoms_by_element": {"HSE06": {"O": 0.34, "Rh": 0.66, "Sr": 0.0, "Ti": -0.01}, "DD-PBE0": {"O": 0.37, "Rh": 0.63, "Sr": 0.0, "Ti": -0.01}, "r²SCAN": {"O": 0.4, "Rh": 0.6, "Sr": 0.0, "Ti": -0.01}, "PBEsol": {"O": 0.46, "Rh": 0.53, "Sr": 0.01, "Ti": 0.0}}, "isotopes": {"¹⁰³Rh": {"I": "1/2", "γ/2π_MHz/T": -1.348, "natural_abundance_percent": 100.0, "tests_on_radicals": {"with pure d spin": {"all_electron_a_in_HSE06_MHz": 95.3, "VASP's_error_percent": {"HSE06": 2, "r²SCAN": 7, "PBEsol": 1}}}}, "¹⁷O": {"I": "5/2", "γ/2π_MHz/T": -5.774, "Q_barn": -0.0256, "natural_abundance_percent": 0.038, "tests_on_radicals": {"with s-like spin": {"all_electron_a_in_HSE06_MHz": -275, "VASP's_error_percent": {"HSE06": 3, "r²SCAN": 15, "PBEsol": 6}}, "with pure p spin": {"all_electron_a_in_HSE06_MHz": -58.8, "VASP's_error_percent": {"HSE06": 5, "r²SCAN": 69, "PBEsol": 19}}, "VASP's_error_in_b_in_HSE06_percent": 2}}, "⁸⁷Sr": {"I": "9/2", "γ/2π_MHz/T": -1.851, "Q_barn": 0.305, "natural_abundance_percent": 7.0, "tests_on_radicals": {"with s-like spin": {"all_electron_a_in_HSE06_MHz": -405, "VASP's_error_percent": {"HSE06": -2, "r²SCAN": 24, "PBEsol": -1}}, "VASP's_error_in_b_in_HSE06_percent": 8}}, "⁴⁷Ti": {"I": "5/2", "γ/2π_MHz/T": -2.404, "Q_barn": 0.302, "natural_abundance_percent": 7.44, "tests_on_radicals": {"with pure d spin": {"all_electron_a_in_HSE06_MHz": 54.8, "VASP's_error_percent": {"HSE06": 21, "r²SCAN": -7}}, "with s-like spin": {"all_electron_a_in_HSE06_MHz": -40.1, "VASP's_error_percent": {"HSE06": -18, "r²SCAN": 28, "PBEsol": -20}}, "VASP's_error_in_b_in_HSE06_percent": 6}}}, "about_the_shells": "No symmetry was imposed on the runs. The approximate point group has those of the crystal's operations that keep the nearby atoms within 0.07 Å (0.2 Å in a flexible network, if its bonds match), and the main spins and their couplings within 15%, in HSE06 or on a mesh if one was run. Spins and tensors are averaged over it, since the supercell and its k-point often have less symmetry than the defect. Where they split like nuclei by more than that, the group found is too low. A shell is the nuclei of one element that lie about as far from the defect's middle and whose principal values match within about 5% of the largest, by symmetry or by chance. Its values are their mean, and its place, neighbours and axis are those of one of them. Only the defect's own atoms, those with the most spin and the most strongly coupled are given, and none that lies nearly as close to the defect's image in the next cell. The values are for one frozen structure, whose spin can be gathered on fewer atoms than ESR finds. A real centre that hops or tunnels between like distortions shows their average, and one on another of the host's sites may differ.", "approximate_point_group": "C1", "shells": [{"nucleus": "¹⁰³Rh", "count": 1, "role": "the defect's own and the one with the most spin in HSE06", "place_Å": "0.00 0.00 0.00", "neighbours": "6 O at 1.93 to 2.01 Å", "spin_on_each_atom": {"HSE06": 0.662, "DD-PBE0": 0.632, "r²SCAN": 0.603, "PBEsol": 0.533}, "spin_in_its_sphere_in_HSE06": {"s": 0.002, "p": 0.001, "d": 0.657}, "isotropic_a_MHz": {"HSE06": 41.5, "DD-PBE0": 38.6, "r²SCAN": 40.5, "PBEsol": 24.4}, "core's_part_of_a_in_HSE06_MHz": 14.0, "axial_b_MHz": {"HSE06": 23.7, "DD-PBE0": 22.7, "r²SCAN": 20.2, "PBEsol": 19.2}, "principal_values_in_HSE06_MHz": [88.9, 17.9, 17.7], "axis_of_b_in_HSE06": "-0.01 -0.02 1.00"}, {"nucleus": "¹⁷O", "count": 1, "place_Å": "1.42 1.30 0.05", "from_the_nearest_atom_with_the_most_spin_Å": 1.93, "neighbours": "1 Rh at 1.93 Å, 1 Ti at 2.02 Å and 3 Sr at 2.65 to 2.75 Å", "spin_on_each_atom": {"HSE06": 0.104, "DD-PBE0": 0.109, "r²SCAN": 0.113, "PBEsol": 0.119}, "spin_in_its_sphere_in_HSE06": {"s": 0.002, "p": 0.083}, "isotropic_a_MHz": {"HSE06": -7.84, "DD-PBE0": -6.52, "r²SCAN": -13.3, "PBEsol": -3.63}, "core's_part_of_a_in_HSE06_MHz": 14.0, "axial_b_MHz": {"HSE06": -17.6, "DD-PBE0": -17.9, "r²SCAN": -17.8, "PBEsol": -17.8}, "principal_values_in_HSE06_MHz": [-42.9, 10.4, 8.99], "axis_of_b_in_HSE06": "-0.70 0.71 0.02", "quadrupole_coupling_eQVzz/h_MHz": {"HSE06": -5.49, "DD-PBE0": -5.33, "r²SCAN": -5.22, "PBEsol": -4.89}, "η_in_HSE06": 0.59}, {"nucleus": "¹⁷O", "count": 1, "place_Å": "1.29 -1.46 -0.02", "from_the_nearest_atom_with_the_most_spin_Å": 1.94, "neighbours": "1 Rh at 1.94 Å, 1 Ti at 2.01 Å and 2 Sr at 2.64 to 2.66 Å", "spin_on_each_atom": {"HSE06": 0.088, "DD-PBE0": 0.093, "r²SCAN": 0.098, "PBEsol": 0.102}, "spin_in_its_sphere_in_HSE06": {"s": 0.001, "p": 0.07}, "isotropic_a_MHz": {"HSE06": -6.64, "DD-PBE0": -5.49, "r²SCAN": -11.4, "PBEsol": -3.14}, "core's_part_of_a_in_HSE06_MHz": 11.8, "axial_b_MHz": {"HSE06": -15.1, "DD-PBE0": -15.4, "r²SCAN": -15.4, "PBEsol": -15.4}, "principal_values_in_HSE06_MHz": [-36.8, 9.16, 7.74], "axis_of_b_in_HSE06": "0.79 0.61 0.03", "quadrupole_coupling_eQVzz/h_MHz": {"HSE06": -5.51, "DD-PBE0": -5.36, "r²SCAN": -5.23, "PBEsol": -4.91}, "η_in_HSE06": 0.51}, {"nucleus": "¹⁷O", "count": 2, "place_Å": "-1.33 1.44 0.03", "from_the_nearest_atom_with_the_most_spin_Å": 1.96, "neighbours": "1 Ti at 1.95 Å, 1 Rh at 1.96 Å and 3 Sr at 2.68 to 2.76 Å", "spin_on_each_atom": {"HSE06": 0.063, "DD-PBE0": 0.066, "r²SCAN": 0.07, "PBEsol": 0.073}, "spin_in_its_sphere_in_HSE06": {"s": 0.001, "p": 0.048}, "isotropic_a_MHz": {"HSE06": -3.83, "DD-PBE0": -3.03, "r²SCAN": -7.6, "PBEsol": -1.36}, "core's_part_of_a_in_HSE06_MHz": 8.22, "axial_b_MHz": {"HSE06": -10.8, "DD-PBE0": -10.9, "r²SCAN": -11.0, "PBEsol": -10.8}, "principal_values_in_HSE06_MHz": [-25.4, 7.54, 6.35], "axis_of_b_in_HSE06": "0.67 0.74 0.02", "quadrupole_coupling_eQVzz/h_MHz": {"HSE06": -4.94, "DD-PBE0": -4.8, "r²SCAN": -4.66, "PBEsol": -4.38}, "η_in_HSE06": 0.37}, {"nucleus": "¹⁷O", "count": 1, "place_Å": "4.04 -1.32 -0.01", "from_the_nearest_atom_with_the_most_spin_Å": 4.25, "neighbours": "2 Ti at 1.88 to 2.03 Å and 2 Sr at 2.65 to 2.69 Å", "spin_on_each_atom": {"HSE06": 0.008, "DD-PBE0": 0.01, "r²SCAN": 0.012, "PBEsol": 0.017}, "spin_in_its_sphere_in_HSE06": {"p": 0.007}, "isotropic_a_MHz": {"HSE06": -1.17, "DD-PBE0": -1.12, "r²SCAN": -2.04, "PBEsol": -1.09}, "core's_part_of_a_in_HSE06_MHz": 1.17, "axial_b_MHz": {"HSE06": -1.49, "DD-PBE0": -1.71, "r²SCAN": -2.09, "PBEsol": -2.75}, "principal_values_in_HSE06_MHz": [-4.14, 0.34, 0.3], "axis_of_b_in_HSE06": "0.94 -0.35 0.02", "quadrupole_coupling_eQVzz/h_MHz": {"HSE06": -1.07, "DD-PBE0": -0.94, "r²SCAN": -0.86, "PBEsol": -0.59}, "η_in_HSE06": 0.03}, {"nucleus": "¹⁷O", "count": 1, "place_Å": "1.28 4.06 0.00", "from_the_nearest_atom_with_the_most_spin_Å": 4.26, "neighbours": "2 Ti at 1.93 to 1.98 Å and 2 Sr at 2.64 to 2.68 Å", "spin_on_each_atom": {"HSE06": 0.006, "DD-PBE0": 0.007, "r²SCAN": 0.009, "PBEsol": 0.012}, "spin_in_its_sphere_in_HSE06": {"p": 0.005}, "isotropic_a_MHz": {"HSE06": -1.15, "DD-PBE0": -1.14, "r²SCAN": -1.8, "PBEsol": -1.09}, "core's_part_of_a_in_HSE06_MHz": 0.85, "axial_b_MHz": {"HSE06": -1.14, "DD-PBE0": -1.29, "r²SCAN": -1.56, "PBEsol": -1.96}, "principal_values_in_HSE06_MHz": [-3.44, -0.03, 0.02], "axis_of_b_in_HSE06": "0.05 1.00 0.00", "quadrupole_coupling_eQVzz/h_MHz": {"HSE06": -1.28, "DD-PBE0": -1.15, "r²SCAN": -1.06, "PBEsol": -0.77}, "η_in_HSE06": 0.04}, {"nucleus": "⁸⁷Sr", "count": 1, "place_Å": "0.02 2.76 1.92", "from_the_nearest_atom_with_the_most_spin_Å": 3.36, "neighbours": "12 O at 2.64 to 2.88 Å", "spin_on_each_atom": {"HSE06": 0.0, "DD-PBE0": 0.001, "r²SCAN": 0.001, "PBEsol": 0.001}, "isotropic_a_MHz": {"HSE06": -0.51, "DD-PBE0": -0.61, "r²SCAN": -0.72, "PBEsol": -0.73}, "axial_b_MHz": {"HSE06": -0.2, "DD-PBE0": -0.21, "r²SCAN": -0.21, "PBEsol": -0.24}, "principal_values_in_HSE06_MHz": [-0.9, -0.36, -0.27], "axis_of_b_in_HSE06": "-0.01 0.53 0.85", "quadrupole_coupling_eQVzz/h_MHz": {"HSE06": -5.33, "DD-PBE0": -5.42, "r²SCAN": -5.64, "PBEsol": -5.63}, "η_in_HSE06": 0.88}, {"nucleus": "⁴⁷Ti", "count": 1, "place_Å": "2.80 2.78 -0.06", "from_the_nearest_atom_with_the_most_spin_Å": 3.95, "neighbours": "6 O at 1.87 to 2.04 Å", "spin_on_each_atom": {"HSE06": -0.003, "DD-PBE0": -0.003, "r²SCAN": -0.003, "PBEsol": -0.002}, "spin_in_its_sphere_in_HSE06": {"p": -0.001, "d": -0.003}, "isotropic_a_MHz": {"HSE06": 0.76, "DD-PBE0": 0.68, "r²SCAN": 1.02, "PBEsol": 0.64}, "core's_part_of_a_in_HSE06_MHz": -0.16, "axial_b_MHz": {"HSE06": 0.02, "DD-PBE0": 0.01, "r²SCAN": 0.0, "PBEsol": 0.0}, "principal_values_in_HSE06_MHz": [0.8, 0.74, 0.74], "quadrupole_coupling_eQVzz/h_MHz": {"HSE06": 3.51, "DD-PBE0": 3.51, "r²SCAN": 3.49, "PBEsol": 3.61}, "η_in_HSE06": 0.32}], "agreement_between_methods": {"about": "Each is against HSE06. The overlap is 1 − Σ|s − s′|/Σ(|s| + |s′|) over all atoms, and is 1 where their spins are the same. The counts and the mean are over the shells above that have a principal value of 5 MHz or more in HSE06, and the mean is of the changes' sizes, in the principal value whose axis lies nearest to that of HSE06's largest.", "DD-PBE0": {"overlap_of_the_atoms'_spins": 0.97, "shells_with_the_same_sign_of_a": "4 of 4", "same_strongest_shell": true, "mean_change_in_the_largest_principal_value_percent": 3}, "r²SCAN": {"overlap_of_the_atoms'_spins": 0.94, "shells_with_the_same_sign_of_a": "4 of 4", "same_strongest_shell": true, "mean_change_in_the_largest_principal_value_percent": 13}, "PBEsol": {"overlap_of_the_atoms'_spins": 0.87, "shells_with_the_same_sign_of_a": "4 of 4", "same_strongest_shell": true, "mean_change_in_the_largest_principal_value_percent": 14}}, "host_crystal": {"space_group": "I4/mcm", "primitive_cell_Å": ["-5.5178 0.0000 0.0000", "0.0000 -5.5178 0.0000", "2.7589 2.7589 3.9129"], "supercell_matrix": [[-2, 1, 0], [-1, -1, 1], [2, 1, 3]], "nearest_image_Å": 12.3}, "run_times": ["a rough start in PBEsol or PBEsol+U, an HSE06 relaxation, and the couplings in HSE06 and then in the three other methods, in VASP (130 atoms): 7,757 s on 16 vCPUs (AMD EPYC)."]}